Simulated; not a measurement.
{"material": "amorphous Ni₅₅P₂₃Ta₁₇W₅", "family": "amorphous metals", "design": {"base": "Ni", "second": "W", "second_percent": 5, "third": "Ta", "third_percent": 17, "fourth": "P", "fourth_percent": 23}, "nominal_atomic_percent": {"Ni": 55.0, "P": 23.0, "Ta": 17.0, "W": 5.0}, "method": "One cell of this glass, which learned potentials quenched from the melt and DFT then relaxed. One cell's values scatter about the glass's. So fast a quench leaves more disorder than a real glass has, and the composition may really crystallise or unmix. VASP then calculated the cells in r²SCAN at one k-point, without spin. A cell counts as relaxed if no force is over 0.15 eV/Å. For the moduli, our DFT code relaxed the atoms of this cell further, to a tolerance of 0.01 eV/Å, in r²SCAN at one k-point, at VASP's volume and with spin treated as in VASP. No atom moved by more than 0.06 Å. Our DFT code then relaxed the atoms again under each of six strains, at ±1%. A cell gives no moduli if an atom then moves by over 0.15 Å. One k-point is coarse for a metal, so a finer mesh could move the moduli either way. The moduli are Voigt's averages, an upper bound. Neighbours are counted within the mean of their solid-angle shells (but within 0.4 Å of the sum of their covalent radii for a pair of B or P with B, Si, P or Ge), and their means are over the atoms. The mean bond length averages each kind of bond's median. The formation energy is from the elements' crystals and molecules, whose runs had their own cutoff and k-meshes, with no correction.", "check_against_measurements": {"summary": "Against measurements on amorphous metals, this method's mean error, and its root-mean-square error in a change, were: density 3% high and 9% (31 cases); Young's modulus 9% low and 17% (58 cases, and 2 with no value). Over amorphous materials of all sorts, they were 1% high and 2% for 50 bond lengths, and 1% high and 13% for 53 coordination numbers. No formation energy or thermal conductivity was compared. Magnetisations were compared almost only for alloys rich in Fe, Co and Ni. The spins start parallel, so a dilute alloy can keep a moment here and really be no ferromagnet, as Co₄₅Y₅₅ did, with 0.12 T. Moduli for which DFT relaxed the atoms under strain, as here, weren't compared with measurements. In those that were, a learned potential proposed how the atoms shift, which relaxes them less fully, and so gives stiffer values. So this record's method is probably further below measured moduli, on average, than that comparison shows.", "properties": {"density": {"bar": "missed, with an error in a change of 9%, against a bar of 5.5% and 80% for predicting no change", "least_change_taken_as_resolved": "10%"}, "Young's modulus": {"bar": "unchecked", "least_change_taken_as_resolved": "22%"}}}, "atoms_in_the_cell": {"Ni": 55, "P": 23, "Ta": 17, "W": 5}, "density_g_per_cm3": 10.647, "youngs_modulus_gpa": 146.347, "mean_coordination": 11.64, "mean_bond_length_angstrom": 2.572, "formation_energy_ev_per_atom": -0.369, "bulk_modulus_gpa": 213.126, "shear_modulus_gpa": 52.812, "failures": [], "structure_from_the_learned_potential": {"cubic_cell_side_angstrom": 10.728, "positions_angstrom": {"Ni": [[3.365, 3.926, 0.099], [0.158, 10.709, 3.448], [3.983, 6.077, 3.591], [9.034, 8.582, 7.794], [6.146, 8.942, 1.678], [4.119, 0.17, 4.391], [1.611, 7.152, 2.705], [5.858, 9.377, 8.788], [0.62, 2.853, 7.348], [2.564, 4.195, 8.485], [5.857, 7.349, 10.405], [10.263, 3.439, 0.018], [0.14, 0.392, 7.848], [9.473, 9.009, 10.25], [8.004, 4.006, 0.989], [0.117, 1.386, 5.455], [2.875, 9.979, 0.19], [8.758, 3.714, 3.437], [1.735, 6.381, 7.94], [2.426, 3.716, 6.063], [6.541, 10.324, 3.55], [0.035, 6.837, 4.656], [1.662, 1.004, 1.43], [7.009, 2.571, 9.73], [3.844, 1.351, 10.384], [1.89, 7.933, 10.004], [4.757, 2.397, 3.301], [6.86, 5.497, 3.864], [3.52, 8.406, 7.65], [4.724, 0.113, 7.014], [10.682, 7.273, 0.846], [5.788, 6.103, 8.235], [5.103, 3.994, 9.291], [5.473, 2.669, 0.903], [0.453, 5.0, 6.052], [7.289, 1.667, 2.245], [1.487, 3.443, 1.569], [4.526, 8.627, 3.642], [4.244, 2.195, 5.694], [9.804, 8.319, 2.941], [3.955, 2.214, 8.132], [6.763, 2.983, 4.627], [10.533, 7.202, 9.142], [2.481, 9.835, 2.88], [7.648, 4.377, 8.118], [6.398, 0.353, 0.263], [2.575, 0.032, 8.454], [7.548, 8.109, 4.051], [1.797, 4.834, 3.864], [8.144, 6.598, 9.23], [9.344, 2.361, 8.65], [1.018, 8.832, 7.596], [4.867, 4.25, 6.758], [3.691, 6.191, 9.714], [10.33, 0.726, 10.542]], "P": [[5.98, 1.016, 5.086], [0.997, 8.714, 4.024], [8.883, 6.329, 3.723], [5.819, 7.142, 2.861], [0.813, 9.891, 9.559], [3.394, 2.373, 1.593], [2.318, 1.593, 6.826], [6.536, 3.697, 2.598], [3.764, 6.026, 7.365], [7.318, 8.961, 10.58], [10.688, 7.087, 6.88], [4.043, 8.508, 9.737], [9.545, 5.559, 10.646], [6.84, 4.624, 6.034], [5.51, 0.875, 9.014], [6.817, 5.034, 10.032], [8.477, 1.777, 0.306], [2.662, 5.401, 1.777], [9.004, 0.927, 6.839], [3.858, 4.082, 4.533], [4.328, 9.117, 5.772], [6.996, 7.767, 7.634], [0.099, 3.461, 4.418]], "Ta": [[1.477, 2.263, 9.663], [6.735, 2.12, 7.2], [2.149, 1.875, 3.895], [3.622, 7.785, 1.342], [8.503, 1.004, 4.4], [8.61, 10.146, 1.799], [8.132, 0.066, 8.997], [8.006, 6.935, 1.398], [7.107, 9.752, 6.202], [2.516, 7.192, 5.438], [10.16, 2.053, 2.194], [10.182, 4.816, 8.295], [10.512, 5.205, 2.245], [5.302, 5.301, 1.202], [9.922, 9.429, 5.603], [5.521, 6.942, 5.689], [4.538, 0.107, 1.918]], "W": [[0.645, 9.468, 1.246], [9.031, 3.353, 6.117], [1.992, 10.189, 5.689], [8.46, 6.397, 6.176], [1.341, 5.407, 10.41]]}}, "structure_relaxed_by_dft": {"cubic_cell_side_angstrom": 10.737, "positions_angstrom": {"Ni": [[3.393, 3.992, 0.174], [0.103, 10.724, 3.437], [3.857, 6.103, 3.542], [9.053, 8.577, 7.762], [6.146, 8.93, 1.753], [4.129, 0.175, 4.392], [1.588, 7.15, 2.726], [5.87, 9.246, 8.739], [0.691, 2.859, 7.367], [2.607, 4.134, 8.617], [5.824, 7.383, 10.504], [10.228, 3.449, 10.727], [0.168, 0.399, 7.869], [9.468, 8.948, 10.242], [7.986, 4.066, 0.996], [0.106, 1.35, 5.502], [2.856, 10.036, 0.156], [8.748, 3.639, 3.434], [1.719, 6.288, 7.951], [2.614, 4.102, 6.239], [6.537, 10.419, 3.526], [0.051, 6.832, 4.645], [1.633, 1.005, 1.428], [6.972, 2.575, 9.765], [3.967, 1.352, 10.358], [1.864, 7.942, 10.03], [4.761, 2.364, 3.297], [6.987, 5.494, 3.81], [3.571, 8.229, 7.731], [4.749, 0.085, 6.969], [10.705, 7.247, 0.848], [5.695, 6.233, 8.303], [5.111, 4.061, 9.361], [5.489, 2.697, 0.913], [0.417, 4.976, 6.037], [7.364, 1.721, 2.233], [1.473, 3.452, 1.551], [4.488, 8.654, 3.663], [4.204, 2.286, 5.668], [9.85, 8.358, 2.934], [4.062, 2.218, 8.127], [6.758, 2.97, 4.642], [10.537, 7.184, 9.124], [2.464, 9.885, 2.858], [7.559, 4.398, 8.13], [6.467, 0.355, 0.327], [2.618, 0.054, 8.408], [7.6, 8.255, 3.968], [1.704, 4.767, 3.865], [8.115, 6.653, 9.256], [9.34, 2.346, 8.628], [1.043, 8.84, 7.587], [5.053, 4.23, 6.883], [3.652, 6.223, 9.763], [10.346, 0.694, 10.517]], "P": [[5.944, 1.017, 5.127], [1.037, 8.743, 4.04], [8.91, 6.473, 3.693], [5.787, 7.131, 2.966], [0.871, 9.898, 9.549], [3.38, 2.341, 1.548], [2.392, 1.655, 6.819], [6.513, 3.683, 2.62], [3.74, 5.906, 7.324], [7.301, 8.967, 10.611], [10.717, 7.087, 6.881], [4.041, 8.54, 9.794], [9.542, 5.596, 10.661], [6.933, 4.634, 5.985], [5.586, 0.76, 8.982], [6.807, 5.134, 10.086], [8.507, 1.772, 0.242], [2.615, 5.404, 1.759], [8.996, 0.872, 6.862], [3.767, 4.076, 4.43], [4.232, 9.055, 5.815], [7.044, 7.718, 7.524], [0.03, 3.379, 4.436]], "Ta": [[1.532, 2.22, 9.708], [6.751, 2.106, 7.219], [2.12, 1.885, 3.854], [3.562, 7.821, 1.357], [8.506, 1.025, 4.406], [8.609, 10.147, 1.759], [8.127, 0.019, 9.031], [8.002, 6.943, 1.376], [7.119, 9.743, 6.151], [2.492, 7.143, 5.485], [10.148, 2.021, 2.131], [10.146, 4.82, 8.292], [10.468, 5.148, 2.27], [5.328, 5.334, 1.283], [9.954, 9.431, 5.603], [5.499, 6.867, 5.652], [4.515, 0.096, 1.876]], "W": [[0.622, 9.474, 1.221], [9.041, 3.329, 6.145], [2.004, 10.276, 5.659], [8.524, 6.416, 6.109], [1.311, 5.38, 10.424]]}}, "run_times": ["tight r²SCAN relaxation in our DFT code, 6 runs (100 atoms): 37 to 108 s each on 16 vCPUs (AMD EPYC, Intel Xeon).", "r²SCAN relaxations in our DFT code at a strain of each sign, 16 runs (100 atoms): 71 to 209 s each on 16 vCPUs (AMD EPYC, Intel Xeon)."]}